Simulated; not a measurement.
{"material": "amorphous SiO₂/largely crystalline HfO₂ with an oxide layer of 75% Y and 25% La", "family": "dipole layers between amorphous silica and largely crystalline hafnia", "design": {"dopant": "Y", "codopant": "La", "share": 25}, "added_cations_1e14_per_cm2": {"La": 1.81, "Y": 5.44}, "method": "Learned potentials made this structure. NEP89 quenched the two films, and PET-MAD relaxed them, and then, with every mass set to 25 u, melted the middle of the stack at 5000 K, held it at 3200 K for 4.5 ps, cooled it to 1400 K in 9 ps and then to 100 K, and relaxed it. r²SCAN at 500 eV (PAW, Γ point, dipole correction) then relaxed it for up to 12 steps, towards 0.12 eV/Å. Atoms tagged 0 stayed where the potentials put them, and those tagged 2 moved as one body. The undoped stacks' and crystalline oxides' values were calculated beforehand in the DFT code, with the same PAW files. A threshold shift is the vacuum step of a blank, which is the same stack with a layer of HfO₂, less this stack's.", "check_against_measurements": "This method missed its check: for six elements, differences between mean shifts were 0.32 V off, where 0.25 was allowed and predicting no change gives 0.44. That supports a large change's direction, and not its size. The other quantities are unchecked. Measured with Y alone, in other stacks: −0.14 V for 0.1 nm of its oxide, and −0.22 V for 0.7 nm (Zheng et al., IEEE Transactions on Electron Devices, 2022).", "limits": "There is no silicon channel, gate metal or fixed charge, and the layer was put at the interface by hand. The potentials have no explicit long-range electrostatics. PET-MAD's energies favour large dipoles more than r²SCAN's do, so it probably exaggerates differences between layers. The slab's free faces can set its gap. The melt's height is fixed by an assumed volume for each oxide, which the added thickness mostly repeats.", "note": "This is one small glass. Its step scatters from glass to glass by 0.6 to 1.2 V, depending on the layer, so only the mean of many is a prediction. A state's shares are as the DFT code divides it among the atoms, and another division would give other shares.", "zero_of_the_shifts": "The blank only adds HfO₂ to HfO₂, which should shift nothing, yet its vacuum step lies 0.26 ± 0.05 V from that of the stack with no layer, for an unknown cause. So the zero of these shifts is unsure by about that much, and those from the blank were mostly more negative than the measured ones.", "threshold_shift_of_all_cells_V": {"mean": -0.357, "standard_error": 0.072, "cells": 128, "mean_from_the_stack_with_no_layer": -0.092}, "r2SCAN": {"vacuum_step_hafnia_less_silica_eV": -1.625, "slab_gap_eV": 3.971, "highest_filled_state_shares": {"O": 0.95, "Si": 0.02, "Hf": 0.0, "La": 0.0, "Y": 0.02}, "lowest_empty_state_shares": {"O": 0.39, "Si": 0.0, "Hf": 0.61, "La": 0.0, "Y": 0.0}, "threshold_shift_V": -0.055, "largest_force_left_eV_per_angstrom": 0.295, "dopants": {"La": {"effective_coordination_number": 5.96, "oxygen_bond_angstrom": 2.479, "share_of_its_oxygens_on_Si": 0.5, "share_of_its_oxygens_on_Hf": 0.67}, "Y": {"effective_coordination_number": 5.63, "oxygen_bond_angstrom": 2.271, "share_of_its_oxygens_on_Si": 0.69, "share_of_its_oxygens_on_Hf": 0.52}}, "Si_O_Si_bridges": 37, "oxygens_on_one_Si": 23, "O_O_bonds": 0}, "structure_from_the_learned_potentials": {"cell_angstrom": [10.5, 10.5, 29.0], "elements": "O O Si O O Si O Si Si O O O Si O O O O O O O O O O Si O O O O O Si Si O Si Si O O O O Si O O O O Si Si O Si Si Si O O Si Si O Si O O O Si O O O Si O Si O O Si O O O Si O O Hf O O O Hf O Hf O O O O O O Hf O O Hf O O O O O Hf O Hf O Hf O Hf O Hf Hf O Hf Hf Hf O Hf O O Hf O O Hf O Hf O Hf O O O O O O O O Hf Hf O Hf O O O O Hf O Hf O O O O La O O O Y O O Y O O O La Y O Y O Y Y O", "tags": "10111001000001111011110001100110010111100010001010000010110100100001101012122121121112211211112112221122221222212121212211221221111211122221121211111111111111111111", "positions_angstrom": [[8.62, 1.351, 16.794], [4.267, 9.809, 8.631], [2.302, 2.701, 10.447], [10.239, 3.427, 13.492], [0.865, 2.502, 11.199], [1.011, 0.326, 6.583], [6.202, 9.382, 6.71], [7.735, 1.008, 12.736], [4.406, 6.244, 7.052], [1.91, 1.123, 5.482], [3.037, 5.492, 7.443], [6.726, 3.792, 5.022], [10.164, 8.204, 6.47], [1.156, 6.788, 9.862], [9.434, 1.186, 12.513], [5.034, 0.729, 16.457], [8.878, 3.458, 11.208], [7.624, 4.59, 7.441], [2.081, 9.251, 10.295], [7.49, 10.078, 13.458], [2.231, 3.84, 13.989], [2.8, 1.248, 9.886], [8.337, 10.475, 7.701], [10.288, 6.881, 9.012], [7.386, 8.302, 8.749], [2.074, 3.795, 9.244], [8.566, 9.076, 11.177], [5.408, 3.419, 7.304], [9.9, 5.67, 8.006], [1.557, 6.335, 16.721], [8.75, 0.301, 17.989], [10.489, 1.35, 7.289], [3.357, 1.663, 6.008], [1.759, 7.78, 11.025], [8.288, 2.269, 6.369], [2.541, 9.735, 17.867], [3.148, 7.189, 11.498], [9.108, 6.334, 14.19], [7.9, 7.935, 10.263], [9.252, 4.658, 5.518], [2.946, 2.609, 7.29], [0.332, 9.541, 5.857], [6.722, 7.181, 11.014], [2.288, 4.052, 7.618], [7.985, 3.82, 6.05], [8.599, 2.178, 9.005], [7.762, 2.71, 10.29], [4.647, 9.438, 7.089], [2.756, 10.257, 9.201], [0.233, 6.815, 5.836], [1.908, 10.267, 7.808], [6.268, 4.406, 8.294], [8.918, 1.454, 7.607], [4.84, 5.424, 5.686], [3.633, 3.607, 13.197], [10.433, 8.205, 8.085], [6.546, 5.355, 15.153], [6.59, 3.728, 9.742], [7.622, 9.087, 7.364], [9.089, 6.833, 10.065], [4.16, 0.255, 6.236], [5.475, 5.844, 8.261], [10.032, 2.703, 12.067], [4.175, 7.852, 6.842], [10.364, 5.351, 6.474], [8.543, 8.26, 6.311], [1.026, 4.237, 6.617], [8.081, 5.881, 15.446], [5.682, 2.591, 18.307], [4.233, 2.712, 5.092], [7.132, 1.552, 11.297], [5.255, 3.833, 5.708], [5.851, 4.28, 20.269], [6.714, 0.835, 23.917], [6.962, 2.47, 19.894], [6.717, 4.334, 23.927], [1.462, 0.833, 23.918], [0.416, 0.885, 20.325], [2.758, 9.575, 23.549], [1.245, 1.215, 15.767], [6.861, 6.202, 19.898], [9.484, 2.583, 22.158], [5.272, 9.489, 18.452], [2.776, 7.906, 19.946], [0.764, 7.791, 16.579], [9.155, 7.835, 23.97], [6.762, 6.081, 21.966], [4.41, 4.249, 18.559], [4.257, 4.358, 16.486], [6.758, 9.585, 21.96], [1.573, 6.117, 19.861], [2.915, 4.426, 19.885], [0.386, 4.356, 20.303], [7.988, 7.953, 19.935], [6.763, 2.591, 21.964], [10.128, 9.822, 14.904], [4.573, 6.178, 15.251], [1.51, 6.079, 21.966], [2.76, 2.579, 23.551], [6.714, 7.836, 23.919], [6.787, 9.521, 19.813], [5.622, 0.814, 20.248], [8.01, 9.581, 23.544], [4.23, 9.577, 22.158], [0.096, 0.833, 22.444], [8.011, 2.581, 23.548], [7.786, 9.494, 17.755], [8.011, 6.082, 23.551], [2.759, 6.077, 23.553], [0.096, 7.832, 22.445], [3.904, 7.829, 23.976], [4.327, 0.839, 18.392], [3.908, 4.327, 23.978], [10.272, 10.05, 18.04], [5.345, 7.829, 22.448], [2.888, 0.776, 19.923], [4.233, 6.079, 22.165], [0.999, 9.829, 16.417], [1.462, 7.829, 23.921], [0.099, 4.332, 22.448], [4.444, 2.52, 14.062], [4.2, 7.765, 18.549], [9.155, 0.829, 23.969], [9.482, 9.583, 22.152], [5.505, 7.827, 20.317], [3.903, 0.824, 23.971], [1.513, 2.589, 21.964], [2.739, 6.252, 17.919], [0.368, 6.02, 18.198], [0.646, 2.909, 18.02], [1.538, 9.713, 19.827], [5.35, 4.331, 22.452], [5.368, 6.07, 18.519], [1.622, 2.588, 19.767], [3.148, 2.547, 18.146], [4.235, 2.582, 22.164], [1.509, 9.58, 21.962], [9.158, 4.33, 23.971], [5.344, 0.829, 22.446], [8.348, 5.755, 18.733], [9.68, 4.306, 17.988], [1.466, 4.332, 23.926], [8.498, 3.239, 19.129], [9.483, 6.082, 22.162], [8.128, 0.678, 19.47], [6.209, 9.227, 15.741], [5.309, 7.647, 14.084], [4.402, 5.063, 13.351], [8.696, 4.537, 16.226], [9.286, 7.672, 18.157], [7.984, 7.262, 16.324], [4.672, 7.719, 16.564], [2.245, 3.106, 16.153], [0.726, 7.726, 12.332], [0.304, 7.895, 20.199], [3.333, 3.271, 11.598], [6.092, 2.801, 15.625], [9.692, 1.551, 14.856], [7.565, 2.064, 13.978], [0.742, 5.486, 13.909], [0.86, 4.913, 16.13], [5.056, 6.781, 12.12], [9.304, 8.564, 13.113], [2.495, 6.461, 15.285]]}, "structure_after_r2SCAN": {"cell_angstrom": [10.5, 10.5, 29.0], "elements": "O O Si O O Si O Si Si O O O Si O O O O O O O O O O Si O O O O O Si Si O Si Si O O O O Si O O O O Si Si O Si Si Si O O Si Si O Si O O O Si O O O Si O Si O O Si O O O Si O O Hf O O O Hf O Hf O O O O O O Hf O O Hf O O O O O Hf O Hf O Hf O Hf O Hf Hf O Hf Hf Hf O Hf O O Hf O O Hf O Hf O Hf O O O O O O O O Hf Hf O Hf O O O O Hf O Hf O O O O La O O O Y O O Y O O O La Y O Y O Y Y O", "tags": "10111001000001111011110001100110010111100010001010000010110100100001101012122121121112211211112112221122221222212121212211221221111211122221121211111111111111111111", "positions_angstrom": [[8.778, 1.979, 16.592], [4.267, 9.809, 8.631], [2.366, 2.743, 10.366], [10.264, 3.714, 13.3], [0.964, 2.597, 11.17], [1.011, 0.326, 6.583], [6.202, 9.382, 6.71], [7.789, 1.19, 12.607], [4.406, 6.244, 7.052], [1.91, 1.123, 5.482], [3.037, 5.492, 7.443], [6.726, 3.792, 5.022], [10.164, 8.204, 6.47], [1.175, 6.789, 9.823], [9.454, 1.432, 12.375], [5.11, 1.232, 16.024], [8.94, 3.648, 11.037], [7.624, 4.59, 7.441], [2.093, 9.307, 10.258], [7.505, 10.215, 13.149], [2.271, 4.382, 13.432], [2.831, 1.284, 9.828], [8.337, 10.475, 7.701], [10.288, 6.881, 9.012], [7.386, 8.302, 8.749], [2.039, 3.834, 9.208], [9.048, 9.396, 10.789], [5.408, 3.419, 7.304], [9.9, 5.67, 8.006], [1.587, 6.743, 16.27], [8.897, 0.813, 17.668], [10.489, 1.35, 7.289], [3.357, 1.663, 6.008], [1.831, 7.823, 10.922], [8.288, 2.269, 6.369], [2.608, 9.932, 17.415], [3.241, 7.209, 11.289], [9.109, 6.696, 13.802], [8.143, 8.215, 10.213], [9.252, 4.658, 5.518], [2.946, 2.609, 7.29], [0.332, 9.541, 5.857], [7.149, 7.812, 11.391], [2.288, 4.052, 7.618], [7.985, 3.82, 6.05], [8.599, 2.178, 9.005], [7.797, 2.829, 10.23], [4.647, 9.438, 7.089], [2.769, 10.294, 9.176], [0.233, 6.815, 5.836], [1.908, 10.267, 7.808], [6.268, 4.406, 8.294], [8.918, 1.454, 7.607], [4.84, 5.424, 5.686], [3.71, 3.943, 12.859], [10.433, 8.205, 8.085], [6.571, 5.829, 14.781], [6.592, 3.83, 9.756], [7.622, 9.087, 7.364], [9.095, 6.887, 10.071], [4.16, 0.255, 6.236], [5.475, 5.844, 8.261], [10.092, 2.915, 11.916], [4.175, 7.852, 6.842], [10.364, 5.351, 6.474], [8.543, 8.26, 6.311], [1.026, 4.237, 6.617], [8.097, 6.335, 15.065], [5.776, 3.142, 17.799], [4.233, 2.712, 5.092], [7.12, 1.726, 11.223], [5.255, 3.833, 5.708], [5.88, 4.792, 19.777], [6.755, 1.353, 23.41], [7.022, 2.984, 19.415], [6.758, 4.852, 23.42], [1.504, 1.351, 23.41], [0.474, 1.382, 19.841], [2.799, 10.093, 23.041], [1.4, 1.565, 15.354], [6.885, 6.709, 19.388], [9.525, 3.101, 21.65], [5.343, 9.994, 17.943], [2.823, 8.368, 19.55], [0.759, 8.17, 16.035], [9.197, 8.353, 23.462], [6.803, 6.599, 21.458], [4.437, 4.789, 18.098], [4.293, 4.859, 16.045], [6.8, 10.102, 21.452], [1.622, 6.61, 19.373], [2.952, 4.925, 19.423], [0.419, 4.867, 19.783], [8.018, 8.445, 19.437], [6.804, 3.109, 21.456], [10.09, 10.242, 14.632], [4.577, 6.662, 14.833], [1.552, 6.597, 21.458], [2.802, 3.096, 23.044], [6.756, 8.354, 23.411], [6.843, 10.015, 19.314], [5.664, 1.335, 19.74], [8.051, 10.099, 23.036], [4.272, 10.095, 21.65], [0.138, 1.35, 21.936], [8.052, 3.099, 23.04], [7.906, 10.052, 17.322], [8.052, 6.6, 23.043], [2.801, 6.594, 23.045], [0.137, 8.35, 21.937], [3.945, 8.347, 23.468], [4.467, 1.396, 17.926], [3.95, 4.845, 23.47], [10.404, 10.509, 17.633], [5.386, 8.347, 21.94], [2.919, 1.219, 19.327], [4.274, 6.597, 21.657], [1.105, 10.187, 15.963], [1.504, 8.346, 23.413], [0.141, 4.85, 21.94], [4.228, 2.896, 13.969], [4.183, 8.334, 18.077], [9.196, 1.347, 23.461], [9.523, 10.101, 21.645], [5.538, 8.359, 19.826], [3.944, 1.342, 23.463], [1.554, 3.106, 21.457], [2.776, 6.75, 17.469], [0.415, 6.498, 17.712], [0.684, 3.313, 17.563], [1.555, 10.165, 19.323], [5.391, 4.849, 21.944], [5.384, 6.605, 18.035], [1.686, 3.051, 19.255], [3.229, 3.057, 17.672], [4.277, 3.099, 21.657], [1.55, 10.098, 21.454], [9.2, 4.848, 23.464], [5.386, 1.347, 21.938], [8.394, 6.25, 18.263], [9.765, 4.76, 17.598], [1.507, 4.849, 23.418], [8.592, 3.775, 18.816], [9.524, 6.6, 21.654], [8.221, 1.162, 19.132], [6.252, 9.714, 15.303], [5.229, 8.014, 13.567], [4.691, 5.246, 12.95], [8.712, 5.01, 15.86], [9.325, 8.155, 17.67], [8.01, 7.766, 15.86], [4.714, 8.203, 16.089], [2.419, 3.495, 15.575], [0.816, 7.831, 12.225], [0.328, 8.381, 19.692], [3.527, 3.333, 11.346], [6.146, 3.351, 15.268], [9.79, 1.973, 14.682], [7.569, 2.172, 13.88], [0.732, 5.891, 13.522], [0.957, 5.282, 15.728], [5.257, 6.982, 11.719], [9.314, 8.831, 12.862], [2.533, 6.876, 14.846]]}, "run_times": ["melt and quench of 2 cells with the learned potential PET-MAD, 64 runs (164 atoms): 2,254 to 5,238 s each on 4 vCPUs (AMD EPYC, Intel Xeon).", "r²SCAN relaxation, 128 runs (164 atoms): 128 to 759 s each on 16 vCPUs (AMD EPYC, Intel Xeon).", "HSE06 single point, 4 runs (164 atoms): 476 to 512 s each on 16 vCPUs (AMD EPYC)."]}